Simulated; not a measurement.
{"formula": "C5H5AgO4", "space_group": "C2/c", "property": "band gap", "method": {"name": "HSE06, without phonons or spin–orbit coupling, but for the values that name the coupling", "program": "dft", "known_error": "In our tests on crystals other than halides to which it gave 4 to 6 eV, HSE06 missed 14 measured band gaps by 0.4 eV on average, nearly always too narrow, and 28 edges of absorption by as much, either way."}, "notes": ["Coordinates of k are in the reciprocal axes of the conventional cell."], "structure": {"cell": {"a": 23.092, "b": 5.409, "c": 9.851, "beta": 104.58}, "sites": [["Ag", "8f", 0.0186, 0.2044, 0.4427], ["H", "8f", 0.0821, 0.4076, 0.2383], ["H", "8f", 0.1651, 0.4587, 0.982], ["H", "8f", 0.1878, 0.39, 0.3436], ["H", "8f", 0.1946, 0.06, 0.9118], ["H", "8f", 0.2444, 0.2377, 0.8403], ["C", "8f", 0.065, 0.2557, 0.8433], ["C", "8f", 0.1038, 0.4169, 0.7744], ["C", "8f", 0.1667, 0.4443, 0.8728], ["C", "8f", 0.1622, 0.1384, 0.6954], ["C", "8f", 0.1976, 0.2103, 0.8399], ["O", "8f", 0.0361, 0.3662, 0.9186], ["O", "8f", 0.0667, 0.0276, 0.8245], ["O", "8f", 0.1137, 0.2879, 0.654], ["O", "8f", 0.1723, -0.0216, 0.6194]], "relaxed_in": "r²SCAN+rVV10", "starting_structure": "a measured one from the Crystallography Open Database"}, "values": {"band_gap_eV": 4.39, "gap_type": "indirect", "valence_top_at": "zone-boundary point k = (0.5, 0.5, 0)", "conduction_bottom_at": "Γ", "least_direct_gap_eV": 4.88, "least_direct_gap_at": "zone-boundary point k = (0.5, 0.5, 0)", "band_gap_with_spin_orbit_eV": 4.37}, "ground_state": {"method": "r²SCAN+rVV10", "program": "dft", "energy_above_hull_meV_per_atom": 204, "band_gap_eV": 3.11, "magnetic_order": "none"}, "notes_on_the_results": {"notes": ["The gap with spin–orbit coupling is HSE06's, less the 0.02 eV that the coupling takes from the gap in r²SCAN on this structure.", "The remaining notes are on the crystal's structure and ground state.", "Its volume ends 7% smaller than in the measured structure from which it began. The calculation leaves out thermal and zero-point expansion."]}, "run_times": {"this_property": ["HSE06 single point with band energies (60 atoms, 10 k-points, bands at 6 k-points): 44 s on 16 vCPUs (AMD EPYC).", "r²SCAN single point, 2 runs (60 atoms): 9 s (25 k-points) and 24 s (80 k-points) on 16 vCPUs (AMD EPYC).", "r²SCAN single point with band energies, 3 runs (60 atoms, 25 k-points): from 13 s (bands at 15 k-points) to 28 s (bands at 63 k-points) on 16 vCPUs (AMD EPYC), summing to 57 s.", "r²SCAN+SOC single point with band energies (60 atoms, 25 k-points, with a search for the band edges over many further k-points): 35 s on 16 vCPUs (AMD EPYC).", "Together these used 45 vCPU-minutes.", "Of these, the runs added for a study of the band edges with spin–orbit coupling (methods run: r²SCAN, r²SCAN+SOC) used 33 vCPU-minutes.", "A calculation may also rest on runs that weren't added for it."]}}